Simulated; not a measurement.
{"title": "N in place of As, by its depth in AlAs(110)", "sort": "surface segregation", "process": "epitaxy on AlAs from the vapour, or its doping, pretreatment or contamination", "equation": "N (deep) + As (shallow) → N (shallow) + As (deep)", "surface": "AlAs(110): unreconstructed, and the face of cleavage rather than the usual one of growth. It is clean.", "series": [{"series": "surface segregation, as the dopant changes (its sublattice: anion sites; crystal: AlAs; face: (110); cover: none)", "what_changes": "the dopant", "here": "N"}, {"series": "surface segregation, as the crystal changes (dopant: N; its sublattice: anion sites; face: (110); cover: none)", "what_changes": "the crystal", "here": "AlAs"}], "method": {"slab": "The slab has 9 atomic layers, and was built at the bulk's r²SCAN+rVV10 lattice constants. Its lowest layer is held, as is the underside's ending of H. The top's reconstruction and cover were chosen, and weren't tested against others. The dopant was relaxed from the lattice's sites. No other form, such as an interstitial, was searched for. For this record DFT relaxed all but the 24 held atoms of the slab's 120 (Al₅₄As₅₃NH₁₂), in a periodic cell of 12.02 by 11.33 Å at 90° (1.36 nm²) that is 30 Å high.", "dft": "Plane-wave PAW DFT in our DFT code, with a cutoff of 510 eV (around which the plane waves fade out), a 2×2 mesh of k-points shifted from Γ by 0.5 and 0.5 of a step, Gaussian smearing of 0.02 eV and a dipole correction. Structures were converged on r²SCAN+rVV10's own forces, to 0.03 eV/Å unless a doubt says otherwise, by our optimiser, in which a learned potential only chooses the next point. Each energy is then a single point with a search for lower electronic states, magnetic ones included. The values in HSE06-D3(BJ), rev-vdW-DF2, RPBE and ωB97M-V are such single points on r²SCAN+rVV10's structures, and not those methods' own minima or saddles. RPBE has no dispersion term, so can put a state that dispersion binds, as it does a large adsorbed molecule, far too high.", "search": "Each slab was relaxed by DFT from the built lattice, with no search for rebuilt forms, so a lower form may exist."}, "known_errors": ["This sort of step missed our check against measurements. Against 6 measured segregation enthalpies on Si(001) and Ge(001), r²SCAN+rVV10 was off by 0.29 eV on average (53% of their mean size), and too low in 4. On the same structures the error was 0.30 eV (53%) in HSE06-D3(BJ), 0.26 eV (47%) in rev-vdW-DF2, 0.28 eV (51%) in RPBE. Of 9 differences over 0.3 eV between those cases, r²SCAN+rVV10 had the right sign in 8, and was off by 0.39 eV (72%) on average. The references are all one laboratory's, from growth that may not have reached equilibrium, and no compound was checked.", "On our structures, mostly of non-metals, VASP's single points repeated 133 of r²SCAN+rVV10's barriers to 0.008 eV on average (1% of their mean size), and 159 reaction energies to 0.012 eV (1%). A finer k-mesh moved such values by under 0.01 eV on average (under 1%), and by 0.17 eV at most.", "Segregation energies can depend more on the k-mesh than that average, where the dopant gives a carrier. A dopant can also give its carrier to the surface's own states, and its energy then needn't have levelled off by the deep reference's layer.", "Energies are electronic ones, extrapolated to no smearing, with no zero-point, thermal or entropy terms and no spin–orbit coupling. They hold for this slab and coverage, and the slab's size wasn't varied for this case."], "values": [{"quantity": "segregation energy to the top atomic layer", "definition": "The neutral slab's energy with the N atom there, less that with it in the sixth atomic layer, so it's negative where the shallower site is favoured. There is one N atom to 136 Å² of the face, so neither state is the dilute bulk's.", "eV": {"r²SCAN+rVV10": -0.51, "HSE06-D3(BJ)": -0.56, "rev-vdW-DF2": -0.35, "RPBE": -0.36, "ωB97M-V": -0.47}, "agreement": "The slab's 4 methods with dispersion agree on the sign, and span 0.21 eV, or 41% of r²SCAN+rVV10's value. RPBE, without dispersion, has the same sign as r²SCAN+rVV10."}, {"quantity": "segregation energy to the second atomic layer", "definition": "As for the value before, at this site.", "eV": {"r²SCAN+rVV10": -0.37, "HSE06-D3(BJ)": -0.4, "rev-vdW-DF2": -0.34, "RPBE": -0.37, "ωB97M-V": -0.37}, "agreement": "The slab's 4 methods with dispersion agree on the sign, and span 0.06 eV, or 16% of r²SCAN+rVV10's value. RPBE, without dispersion, has the same sign as r²SCAN+rVV10."}, {"quantity": "segregation energy to the third atomic layer", "definition": "As for the value before, at this site.", "eV": {"r²SCAN+rVV10": 0.1, "HSE06-D3(BJ)": 0.09, "rev-vdW-DF2": 0.1, "RPBE": 0.11, "ωB97M-V": 0.11}, "agreement": "The slab's 4 methods with dispersion agree on the sign, and span 0.02 eV. RPBE, without dispersion, has the same sign as r²SCAN+rVV10."}, {"quantity": "segregation energy to the fourth atomic layer", "definition": "As for the value before, at this site.", "eV": {"r²SCAN+rVV10": -0.04, "HSE06-D3(BJ)": -0.05, "rev-vdW-DF2": -0.05, "RPBE": -0.05, "ωB97M-V": -0.04}, "agreement": "The slab's 4 methods with dispersion agree on the sign, and span 0.01 eV. RPBE, without dispersion, has the same sign as r²SCAN+rVV10."}], "states": {"about": "All of these are r²SCAN+rVV10's, unless a key names another method. An atom's number is its place in the cell, and a bonded neighbour is any atom within about 1.3 times the sum of the covalent radii, which at a saddle can be a mere contact. A slab's gap and edges are those of the whole thin slab at its k-points, surface states and underside included, so they aren't the material's own. Those points omit Γ, so they can overstate even the slab's gap, and serve only to compare states. The dipole is the whole cell's, and is positive where its positive end is on top.", "each": [{"state": "N in the top atomic layer", "formula": "Al₅₄As₅₃NH₁₂", "forms_relaxed_by_dft": 1, "bonded_neighbours_Å": {"N4": "Al7 1.84, Al8 1.84, Al16 1.86"}, "bader_charges_e": {"N4": -2.41}, "gap_eV": {"r²SCAN+rVV10": 1.75, "HSE06-D3(BJ)": 2.09}, "band_edges_from_the_vacuum_eV": {"r²SCAN+rVV10": {"highest_filled": -5.57, "lowest_empty": -3.82}, "HSE06-D3(BJ)": {"highest_filled": -5.76, "lowest_empty": -3.67}}, "dipole_e_Å": 0.15, "positions_Å": "N4 2.00 4.28 22.65; Al7 0.32 5.01 22.70; Al8 3.69 5.01 22.70; Al16 2.00 2.89 21.40"}, {"state": "N in the second atomic layer", "formula": "Al₅₄As₅₃NH₁₂", "forms_relaxed_by_dft": 1, "bonded_neighbours_Å": {"N20": "Al8 1.93, Al32 2.00, Al22 2.02, Al23 2.02"}, "bader_charges_e": {"N20": -2.5}, "gap_eV": {"r²SCAN+rVV10": 1.75, "HSE06-D3(BJ)": 2.09}, "band_edges_from_the_vacuum_eV": {"r²SCAN+rVV10": {"highest_filled": -5.79, "lowest_empty": -4.04}, "HSE06-D3(BJ)": {"highest_filled": -5.98, "lowest_empty": -3.89}}, "dipole_e_Å": -0.01, "positions_Å": "Al8 4.01 5.60 22.42; N20 4.01 6.99 21.08; Al22 2.36 8.14 21.23; Al23 5.66 8.14 21.23; Al32 4.01 5.83 19.46"}, {"state": "N in the third atomic layer", "formula": "Al₅₄As₅₃NH₁₂", "forms_relaxed_by_dft": 1, "bonded_neighbours_Å": {"N28": "Al40 2.00, Al16 2.02, Al32 2.03, Al31 2.03"}, "bader_charges_e": {"N28": -2.47}, "gap_eV": {"r²SCAN+rVV10": 1.73, "HSE06-D3(BJ)": 2.07}, "band_edges_from_the_vacuum_eV": {"r²SCAN+rVV10": {"highest_filled": -5.73, "lowest_empty": -3.99}, "HSE06-D3(BJ)": {"highest_filled": -5.91, "lowest_empty": -3.84}}, "dipole_e_Å": 0.05, "positions_Å": "Al16 2.00 3.03 20.86; N28 2.00 4.18 19.20; Al31 0.34 5.34 19.22; Al32 3.66 5.34 19.22; Al40 2.00 3.00 17.59"}, {"state": "N in the fourth atomic layer", "formula": "Al₅₄As₅₃NH₁₂", "forms_relaxed_by_dft": 1, "bonded_neighbours_Å": {"N44": "Al32 2.00, Al56 2.00, Al47 2.03, Al46 2.03"}, "bader_charges_e": {"N44": -2.47}, "gap_eV": {"r²SCAN+rVV10": 1.71, "HSE06-D3(BJ)": 2.05}, "band_edges_from_the_vacuum_eV": {"r²SCAN+rVV10": {"highest_filled": -5.76, "lowest_empty": -4.05}, "HSE06-D3(BJ)": {"highest_filled": -5.95, "lowest_empty": -3.9}}, "dipole_e_Å": 0.03, "positions_Å": "Al32 4.01 5.83 18.84; N44 4.01 7.00 17.22; Al46 2.34 8.16 17.24; Al47 5.67 8.16 17.24; Al56 4.01 5.83 15.59"}, {"state": "N in the sixth atomic layer", "formula": "Al₅₄As₅₃NH₁₂", "forms_relaxed_by_dft": 1, "bonded_neighbours_Å": {"N68": "Al56 2.01, Al80 2.01, Al70 2.03, Al71 2.03"}, "bader_charges_e": {"N68": -2.46}, "gap_eV": {"r²SCAN+rVV10": 1.75, "HSE06-D3(BJ)": 2.09}, "band_edges_from_the_vacuum_eV": {"r²SCAN+rVV10": {"highest_filled": -5.75, "lowest_empty": -4.0}, "HSE06-D3(BJ)": {"highest_filled": -5.94, "lowest_empty": -3.85}}, "dipole_e_Å": 0.03, "positions_Å": "Al56 4.01 5.83 14.85; N68 4.01 6.99 13.22; Al70 2.34 8.16 13.22; Al71 5.67 8.16 13.22; Al80 4.01 5.83 11.58"}]}, "run_times": ["r²SCAN+rVV10 relaxation in our DFT code, with the learned potential PET-MAD choosing the steps, 5 runs (120 atoms): 147 to 207 s each on 16 vCPUs (AMD EPYC).", "r²SCAN+rVV10 single point in our DFT code, with a search for lower electronic states, 5 runs (120 atoms): 153 to 311 s each on 16 vCPUs (AMD EPYC, Intel Xeon).", "rev-vdW-DF2 single point in our DFT code, with a search for lower electronic states, 5 runs (120 atoms): 103 to 414 s each on 16 vCPUs (AMD EPYC, Intel Xeon).", "RPBE single point in our DFT code, with a search for lower electronic states, 5 runs (120 atoms): 118 to 214 s each on 16 vCPUs (AMD EPYC, Intel Xeon).", "HSE06-D3(BJ) single point in our DFT code, with a search for lower electronic states, 5 runs (120 atoms): 945 to 1,559 s each on 16 vCPUs (AMD EPYC, Intel Xeon).", "a run of our DFT code that needed more memory, 5 runs (120 atoms): 1,319 to 2,444 s each on 16 vCPUs (AMD EPYC, Intel Xeon).", "ωB97M-V single point in our DFT code, with a search for lower electronic states, 4 runs (120 atoms): 1,741 to 3,403 s each on 32 vCPUs (AMD EPYC, Intel Xeon).", "ωB97M-V single point in our DFT code, with a search for lower electronic states (120 atoms): 86 s on one H100."]}